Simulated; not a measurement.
{"formula": "Rb2SnBr2Cl2", "space_group": "I4/mmm", "property": "effective masses", "method": {"name": "r²SCAN+rVV10 without spin–orbit coupling or phonons, as the bare bands' conductivity masses, averaged over each edge's carriers at 300 K", "program": "The DFT code and BoltzTraP2 26.3.1", "known_error": "In our tests against HSE06 with spin–orbit coupling, r²SCAN's mean masses were 8% off for the electrons of 12 semiconductors and 13% off for the holes of nine, which were mostly too light."}, "notes": ["A carrier's mass is the harmonic mean over directions.", "The distance to the next band is the least at one k-point, among the states within 0.1 eV of the edge.", "Spin–orbit coupling on its heavy atoms can change the masses markedly.", "Values are capped at 50 mₑ. A heavier mass is only rough, and the interpolation's noise can make it far too light.", "Coordinates of k are in the reciprocal axes of the conventional cell.", "The remaining notes are on the crystal's structure and ground state.", "The gap of a halide in r²SCAN+rVV10 is typically 25 to 35% too narrow, by our tests.", "With spin–orbit coupling a gap in r²SCAN+rVV10 is usually too narrow, so it needn't be nearer the real one than the gap without."], "values": {"electron_mass_mₑ": 0.34, "electron_masses_by_direction_mₑ": {"in the ab plane": 0.23, "along c": 5.0}, "electron_density_of_states_mass_mₑ": 0.86, "effective_density_of_conduction_states_at_300_K_per_cm3": 2e+19, "conduction_bottom_at": "zone-boundary point k = (0.5, 0.5, 0)", "distance_to_the_next_conduction_band_eV": 0.0, "hole_mass_mₑ": 0.21, "hole_masses_by_direction_mₑ": {"in the ab plane": 0.14, "along c": "over 50"}, "hole_density_of_states_mass_mₑ": 0.76, "effective_density_of_valence_states_at_300_K_per_cm3": 1.7e+19, "valence_top_at": "zone-boundary point k = (0.5, 0.5, 0)", "distance_to_the_next_valence_band_eV": 2.44}, "structure": {"cell": {"a": 5.456, "c": 17.214}, "sites": [["Rb", "4e", 0, 0, 0.3653], ["Sn", "2a", 0, 0, 0], ["Br", "4e", 0, 0, 0.1705], ["Cl", "4c", 0, 0.5, 0]], "relaxed_in": "r²SCAN+rVV10", "starting_structure": "a calculated one from the Open Quantum Materials Database"}, "ground_state": {"method": "r²SCAN+rVV10", "program": "dft", "energy_above_hull_meV_per_atom": 54, "magnetic_order": "none"}, "notes_on_the_results": {"notes": ["Holes, whose edge lies at the zone-boundary point k = (0.5, 0.5, 0): 0.14 mₑ in the ab plane and 7100 along c, with a harmonic mean of 0.21. Their density-of-states mass, with all bands and valleys, is 0.76 mₑ. At the edge's own wavevector, the next band lies 2.54 eV lower. Among the states within 0.1 eV of the edge, that vertical distance falls to about 2.44 eV."]}, "run_times": {"this_property": ["r²SCAN+rVV10 single point with band energies, 2 runs (7 atoms, 36 k-points): 7 s (bands at 1 k-point) and 11 s (bands at 30 k-points) on 4 vCPUs (Intel Xeon).", "r²SCAN+rVV10 single point with band energies, 5 runs (7 atoms, 36 k-points): from 5 s (bands at 101 k-points) to 10 s (bands at 320 k-points) on 16 vCPUs, summing to 36 s.", "BoltzTraP2, band interpolation and Boltzmann transport (7 atoms, 3 bands, 535 irreducible k-points): 11 s on 4 vCPUs (AMD EPYC).", "Together these used 12 vCPU-minutes."]}}